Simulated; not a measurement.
{"formula": "TlInGe2Br8", "space_group": "P-1", "property": "Bader charges", "method": {"name": "r²SCAN+rVV10, with Bader's analysis of the density", "program": "our DFT code", "known_error": "In our tests on over 100 crystals, our DFT code's and VASP's mean charges of an element differed by 0.01 e in the median, and by about 0.3 e at most, in perchlorates, where our DFT code's match a calculation with all the electrons."}, "notes": ["A Bader charge is not an oxidation state: in a salt it's usually smaller, and in an alloy it also counts how the atoms share the space.", "Our own script averages the atoms' charges, and gives any maximum of the density on a bond between two like atoms of a non-metal or metalloid to those atoms.", "The values leave out spin–orbit coupling.", "The remaining notes are on the crystal's structure and ground state.", "Without spin–orbit coupling, the gap in r²SCAN+rVV10 of a halide of Tl or Pb is typically about 10% too narrow."], "values": {"mean_charges_e": {"Tl": 0.72, "In": 1.51, "Ge": 1.0, "Br": -0.53}, "mean_basin_volumes_Å3": {"Tl": 32.4, "In": 15.5, "Ge": 22.4, "Br": 35.8}}, "structure": {"cell": {"a": 6.231, "b": 7.52, "c": 8.388, "alpha": 91.72, "beta": 103.1, "gamma": 96.96}, "sites": [["Tl", "1a", 0, 0, 0], ["In", "1b", 0, 0, 0.5], ["Ge", "2i", 0.4693, 0.6278, 0.2498], ["Br", "2i", 0.1378, 0.7053, 0.3715], ["Br", "2i", 0.2241, 0.2241, 0.3507], ["Br", "2i", 0.2575, 0.6226, 0.9667], ["Br", "2i", 0.3649, 0.0429, 0.7644]], "relaxed_in": "r²SCAN+rVV10", "starting_structure": "a calculated one from the Alexandria database"}, "ground_state": {"method": "r²SCAN+rVV10", "program": "our DFT code", "energy_above_hull_meV_per_atom": 55, "magnetic_order": "none"}, "run_times": {"this_property": ["Our DFT code, r²SCAN+rVV10 single point with Bader charges (12 atoms, 112 k-points): 25 s on 16 vCPUs (Intel Xeon)."]}}